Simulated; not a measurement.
{"material": "amorphous SiO₂/largely crystalline HfO₂ with an oxide layer of 75% V and 25% Y", "family": "dipole layers between amorphous silica and largely crystalline hafnia", "design": {"dopant": "V", "codopant": "Y", "share": 25}, "added_cations_1e14_per_cm2": {"V": 5.44, "Y": 1.81}, "method": "Learned potentials made this structure. NEP89 quenched the two films, and PET-MAD relaxed them, and then, with every mass set to 25 u, melted the middle of the stack at 5000 K, held it at 3200 K for 4.5 ps, cooled it to 1400 K in 9 ps and then to 100 K, and relaxed it. r²SCAN at 500 eV (PAW, Γ point, dipole correction) then relaxed it for up to 12 steps, towards 0.12 eV/Å. Atoms tagged 0 stayed where the potentials put them, and those tagged 2 moved as one body. The undoped stacks' and crystalline oxides' values were calculated beforehand in the DFT code, with the same PAW files. A threshold shift is the vacuum step of a blank, which is the same stack with a layer of HfO₂, less this stack's.", "check_against_measurements": "This method missed its check: for six elements, differences between mean shifts were 0.32 V off, where 0.25 was allowed and predicting no change gives 0.44. That supports a large change's direction, and not its size. The other quantities are unchecked. No measured shift was compared for V. Measured with Y alone, in other stacks: −0.14 V for 0.1 nm of its oxide, and −0.22 V for 0.7 nm (Zheng et al., IEEE Transactions on Electron Devices, 2022).", "limits": "There is no silicon channel, gate metal or fixed charge, and the layer was put at the interface by hand. The potentials have no explicit long-range electrostatics. PET-MAD's energies favour large dipoles more than r²SCAN's do, so it probably exaggerates differences between layers. The slab's free faces can set its gap. The melt's height is fixed by an assumed volume for each oxide, which the added thickness mostly repeats.", "note": "This is one small glass. Its step scatters from glass to glass by 0.6 to 1.2 V, depending on the layer, so only the mean of many is a prediction. A state's shares are as the DFT code divides it among the atoms, and another division would give other shares.", "zero_of_the_shifts": "The blank only adds HfO₂ to HfO₂, which should shift nothing, yet its vacuum step lies 0.26 ± 0.05 V from that of the stack with no layer, for an unknown cause. So the zero of these shifts is unsure by about that much, and those from the blank were mostly more negative than the measured ones.", "threshold_shift_of_all_cells_V": {"mean": -0.318, "standard_error": 0.074, "cells": 126, "mean_from_the_stack_with_no_layer": -0.05}, "r2SCAN": {"vacuum_step_hafnia_less_silica_eV": -1.003, "slab_gap_eV": 1.783, "highest_filled_state_shares": {"O": 0.93, "Si": 0.0, "Hf": 0.06, "V": 0.01, "Y": 0.0}, "lowest_empty_state_shares": {"O": 0.27, "Si": 0.0, "Hf": 0.03, "V": 0.7, "Y": 0.0}, "threshold_shift_V": -0.024, "largest_force_left_eV_per_angstrom": 0.109, "dopants": {"V": {"effective_coordination_number": 4.08, "oxygen_bond_angstrom": 1.724, "share_of_its_oxygens_on_Si": 0.24, "share_of_its_oxygens_on_Hf": 0.52}, "Y": {"effective_coordination_number": 4.41, "oxygen_bond_angstrom": 2.169, "share_of_its_oxygens_on_Si": 0.1, "share_of_its_oxygens_on_Hf": 0.5}}, "Si_O_Si_bridges": 41, "oxygens_on_one_Si": 14, "O_O_bonds": 0}, "structure_from_the_learned_potentials": {"cell_angstrom": [10.5, 10.5, 30.0], "elements": "O Si O Si O O O O O O Si O Si O O O O Si O Si O O O Si O O Si O O O O Si Si Si O O Si O Si O O O O O O O Si Si Si O Si O Si Si O Si O O O O Si O Si Si O O O O O O Si O O Hf O O O O O O O Hf O O Hf O O Hf Hf Hf Hf O O O O O Hf O O O O O Hf O Hf Hf Hf O Hf O Hf Hf O O O Hf O Hf Hf O O O O Hf O O O O O O Hf O O Hf O O Hf O O Hf Hf O O O V O O O O V O V O O O O V O Y O O V O O Y O V O O O", "tags": "10001100010110110101101110011001111100011100111000100111100001000000010011211212221112221112221121211221212112211211211221221222211222112112221111111111111111111111111111", "positions_angstrom": [[1.152, 2.849, 10.527], [8.499, 0.38, 6.513], [6.005, 5.307, 8.105], [9.253, 5.872, 7.048], [3.137, 4.209, 19.802], [6.956, 3.777, 10.033], [2.183, 1.842, 8.294], [8.112, 10.235, 7.956], [0.698, 2.908, 6.373], [6.242, 9.062, 9.556], [9.8, 2.844, 7.22], [10.021, 5.948, 10.576], [0.98, 1.696, 9.415], [5.594, 0.103, 7.487], [0.919, 7.668, 14.641], [2.55, 0.64, 15.22], [1.512, 9.627, 7.962], [6.777, 8.532, 11.004], [10.091, 1.973, 8.557], [9.355, 7.239, 9.843], [4.362, 4.146, 9.829], [7.318, 10.379, 5.501], [6.745, 1.062, 9.771], [4.103, 4.704, 11.336], [0.718, 8.674, 12.009], [7.854, 5.862, 6.216], [1.434, 7.113, 6.199], [1.06, 0.311, 10.269], [2.437, 8.539, 9.967], [1.994, 0.681, 5.933], [9.397, 4.352, 7.587], [1.013, 9.216, 10.508], [1.152, 1.145, 14.409], [1.473, 3.237, 12.06], [0.736, 10.131, 13.979], [4.346, 6.241, 13.785], [5.011, 2.874, 6.298], [5.503, 6.865, 5.998], [4.252, 7.87, 6.006], [8.012, 7.546, 10.698], [3.46, 8.526, 13.052], [0.186, 1.918, 15.373], [9.069, 6.907, 8.311], [4.816, 9.271, 5.29], [10.252, 8.566, 9.737], [3.701, 6.283, 11.335], [6.944, 3.866, 11.666], [2.5, 8.381, 8.354], [2.096, 2.129, 6.689], [8.59, 2.023, 6.491], [4.287, 7.264, 12.501], [5.71, 4.23, 5.717], [5.738, 3.947, 8.981], [9.707, 5.347, 12.057], [6.932, 2.353, 12.281], [4.804, 4.158, 19.876], [0.351, 4.318, 12.52], [1.685, 7.072, 7.818], [0.053, 6.23, 6.08], [9.991, 10.393, 6.207], [1.025, 9.971, 6.432], [5.543, 4.539, 12.112], [6.66, 10.376, 8.668], [6.28, 5.552, 6.504], [3.852, 8.416, 7.472], [5.303, 1.534, 5.416], [3.381, 3.003, 6.264], [5.571, 2.79, 7.843], [1.128, 8.597, 5.604], [1.508, 1.99, 13.072], [5.718, 0.02, 5.864], [2.946, 6.941, 5.513], [5.644, 7.217, 18.675], [2.377, 9.06, 14.614], [6.444, 9.326, 22.89], [2.213, 0.33, 18.999], [4.934, 5.482, 20.883], [6.442, 4.079, 22.892], [5.097, 0.681, 16.62], [8.194, 3.753, 24.703], [8.194, 9.005, 24.703], [4.692, 5.194, 23.185], [0.587, 9.627, 16.898], [1.281, 0.015, 21.169], [3.186, 0.298, 17.21], [9.943, 9.327, 22.887], [1.2, 1.311, 24.65], [8.192, 10.442, 23.177], [9.828, 3.934, 20.484], [9.995, 0.831, 20.47], [6.238, 9.932, 17.831], [9.946, 1.353, 22.696], [4.694, 1.311, 24.649], [2.94, 4.08, 22.892], [5.83, 8.498, 16.454], [10.009, 9.311, 19.467], [4.694, 10.441, 23.178], [4.359, 0.303, 20.946], [1.191, 3.751, 24.71], [9.649, 6.636, 13.042], [3.64, 2.116, 18.178], [6.443, 6.604, 22.7], [2.942, 7.857, 24.282], [6.366, 9.547, 19.827], [2.942, 2.604, 24.277], [2.904, 2.027, 20.093], [9.943, 2.607, 24.278], [4.222, 7.96, 20.905], [5.632, 2.665, 17.143], [1.189, 9.004, 24.704], [1.193, 5.192, 23.185], [2.814, 6.261, 20.548], [0.888, 2.51, 20.331], [2.946, 1.357, 22.69], [4.987, 2.718, 20.625], [2.898, 9.403, 20.355], [4.689, 3.751, 24.706], [9.999, 7.242, 20.669], [6.458, 1.022, 20.561], [9.946, 4.076, 22.891], [8.186, 1.314, 24.647], [1.001, 5.352, 21.076], [1.199, 6.564, 24.654], [1.192, 10.443, 23.177], [8.236, 6.653, 17.437], [2.948, 6.607, 22.698], [2.942, 9.332, 22.895], [9.943, 6.603, 22.7], [8.195, 6.563, 24.656], [8.617, 5.373, 21.055], [6.225, 7.6, 20.599], [6.441, 1.354, 22.691], [4.694, 9.001, 24.703], [6.444, 7.855, 24.282], [9.776, 1.121, 18.33], [5.613, 4.187, 18.505], [9.943, 7.859, 24.279], [6.549, 1.364, 18.615], [8.214, 0.096, 21.146], [6.441, 2.606, 24.275], [8.195, 5.193, 23.183], [4.693, 6.56, 24.66], [1.532, 7.889, 20.715], [8.163, 7.848, 20.729], [9.816, 9.935, 17.872], [7.362, 2.711, 16.318], [4.213, 9.418, 18.454], [4.827, 3.803, 15.532], [7.23, 9.844, 11.873], [5.066, 5.442, 15.171], [10.105, 5.041, 16.269], [7.564, 0.999, 11.341], [9.29, 4.148, 18.54], [9.121, 1.192, 11.187], [3.05, 7.046, 18.648], [8.211, 9.538, 17.176], [9.572, 5.686, 17.703], [2.958, 3.88, 12.088], [7.645, 7.767, 15.7], [3.206, 8.771, 16.36], [4.282, 6.257, 16.49], [4.301, 7.606, 17.63], [8.603, 2.434, 20.556], [0.064, 6.516, 18.84], [9.371, 2.814, 16.717], [8.908, 8.822, 14.185], [10.297, 8.218, 13.485], [8.246, 4.658, 12.15], [5.73, 7.754, 11.942], [6.672, 5.83, 15.13]]}, "structure_after_r2SCAN": {"cell_angstrom": [10.5, 10.5, 30.0], "elements": "O Si O Si O O O O O O Si O Si O O O O Si O Si O O O Si O O Si O O O O Si Si Si O O Si O Si O O O O O O O Si Si Si O Si O Si Si O Si O O O O Si O Si Si O O O O O O Si O O Hf O O O O O O O Hf O O Hf O O Hf Hf Hf Hf O O O O O Hf O O O O O Hf O Hf Hf Hf O Hf O Hf Hf O O O Hf O Hf Hf O O O O Hf O O O O O O Hf O O Hf O O Hf O O Hf Hf O O O V O O O O V O V O O O O V O Y O O V O O Y O V O O O", "tags": "10001100010110110101101110011001111100011100111000100111100001000000010011211212221112221112221121211221212112211211211221221222211222112112221111111111111111111111111111", "positions_angstrom": [[1.26, 2.88, 10.511], [8.499, 0.38, 6.513], [6.005, 5.307, 8.105], [9.253, 5.872, 7.048], [3.986, 4.824, 19.87], [6.976, 3.792, 10.02], [2.183, 1.842, 8.294], [8.112, 10.235, 7.956], [0.698, 2.908, 6.373], [6.275, 9.08, 9.582], [9.8, 2.844, 7.22], [10.087, 5.979, 10.587], [0.989, 1.727, 9.422], [5.594, 0.103, 7.487], [1.18, 7.794, 14.757], [2.976, 0.928, 15.322], [1.512, 9.627, 7.962], [6.885, 8.62, 11.027], [10.091, 1.973, 8.557], [9.377, 7.241, 9.848], [4.399, 4.274, 9.849], [7.318, 10.379, 5.501], [6.766, 1.09, 9.746], [4.202, 4.904, 11.343], [0.901, 8.753, 12.03], [7.854, 5.862, 6.216], [1.434, 7.113, 6.199], [1.062, 0.339, 10.265], [2.467, 8.56, 9.955], [1.994, 0.681, 5.933], [9.397, 4.352, 7.587], [1.058, 9.25, 10.497], [1.599, 1.335, 14.428], [1.607, 3.325, 12.023], [1.19, 10.311, 14.046], [4.621, 6.365, 13.875], [5.011, 2.874, 6.298], [5.503, 6.865, 5.998], [4.252, 7.87, 6.006], [8.029, 7.53, 10.706], [3.583, 8.62, 13.339], [0.585, 2.128, 15.328], [9.069, 6.907, 8.311], [4.816, 9.271, 5.29], [10.267, 8.578, 9.795], [3.869, 6.498, 11.437], [7.009, 3.942, 11.652], [2.5, 8.381, 8.354], [2.096, 2.129, 6.689], [8.59, 2.023, 6.491], [4.434, 7.443, 12.652], [5.71, 4.23, 5.717], [5.738, 3.947, 8.981], [9.799, 5.377, 12.074], [6.978, 2.423, 12.261], [5.649, 4.798, 19.916], [0.389, 4.28, 12.503], [1.685, 7.072, 7.818], [0.053, 6.23, 6.08], [9.991, 10.393, 6.207], [1.025, 9.971, 6.432], [5.638, 4.664, 12.095], [6.66, 10.376, 8.668], [6.28, 5.552, 6.504], [3.852, 8.416, 7.472], [5.303, 1.534, 5.416], [3.381, 3.003, 6.264], [5.571, 2.79, 7.843], [1.128, 8.597, 5.604], [1.872, 2.107, 13.029], [5.718, 0.02, 5.864], [2.946, 6.941, 5.513], [6.532, 8.008, 18.654], [2.599, 9.245, 14.968], [7.286, 10.025, 22.937], [2.954, 0.93, 18.966], [5.796, 6.135, 20.901], [7.283, 4.778, 22.938], [5.884, 1.245, 16.67], [9.036, 4.452, 24.749], [9.036, 9.704, 24.75], [5.534, 5.893, 23.232], [1.169, 9.781, 16.843], [2.116, 0.696, 21.198], [3.978, 0.874, 17.208], [10.784, 10.026, 22.933], [2.042, 2.01, 24.696], [9.034, 11.141, 23.223], [10.685, 4.595, 20.489], [10.833, 1.468, 20.457], [6.958, 10.451, 17.952], [10.788, 2.052, 22.742], [5.536, 2.01, 24.696], [3.782, 4.78, 22.939], [6.437, 9.127, 16.46], [10.816, 9.829, 19.503], [5.536, 11.14, 23.224], [5.13, 0.989, 20.955], [2.033, 4.45, 24.757], [9.906, 6.643, 13.098], [4.433, 2.701, 18.19], [7.285, 7.303, 22.747], [3.784, 8.556, 24.328], [7.13, 10.214, 19.968], [3.784, 3.303, 24.324], [3.726, 2.656, 20.094], [10.785, 3.306, 24.324], [5.023, 8.605, 20.927], [6.446, 3.223, 17.22], [2.03, 9.703, 24.751], [2.035, 5.891, 23.231], [3.648, 6.898, 20.606], [1.709, 3.145, 20.275], [3.787, 2.056, 22.736], [5.861, 3.358, 20.644], [3.703, 10.056, 20.376], [5.531, 4.45, 24.752], [10.801, 7.852, 20.699], [7.299, 1.68, 20.601], [10.788, 4.775, 22.938], [9.028, 2.013, 24.694], [1.845, 5.989, 21.135], [2.041, 7.263, 24.7], [2.034, 11.142, 23.223], [9.123, 6.967, 17.214], [3.789, 7.306, 22.744], [3.783, 10.031, 22.942], [10.784, 7.302, 22.747], [9.037, 7.262, 24.702], [9.474, 6.021, 21.095], [7.028, 8.25, 20.625], [7.283, 2.053, 22.738], [5.536, 9.7, 24.75], [7.286, 8.554, 24.328], [10.566, 1.562, 18.293], [6.43, 4.8, 18.527], [10.785, 8.558, 24.326], [7.388, 1.909, 18.634], [9.07, 0.755, 21.173], [7.283, 3.305, 24.322], [9.037, 5.892, 23.229], [5.535, 7.26, 24.706], [2.358, 8.519, 20.702], [8.97, 8.478, 20.744], [10.533, 10.344, 17.9], [8.133, 3.366, 16.334], [4.955, 10.041, 18.508], [5.514, 4.231, 15.623], [7.506, 9.939, 11.774], [5.643, 5.851, 15.186], [11.203, 5.35, 16.39], [7.656, 1.123, 11.275], [10.048, 4.685, 18.561], [9.18, 1.463, 11.058], [3.934, 7.554, 18.699], [8.904, 9.933, 17.32], [10.495, 6.132, 17.674], [2.989, 4.148, 12.041], [8.17, 8.181, 15.772], [3.852, 9.226, 16.53], [5.082, 6.779, 16.538], [5.059, 8.203, 17.594], [9.481, 3.075, 20.57], [0.842, 7.008, 18.903], [10.13, 3.28, 16.758], [9.279, 9.012, 14.067], [10.613, 8.21, 13.495], [8.313, 4.74, 12.136], [5.835, 8.012, 12.071], [7.192, 6.367, 14.896]]}, "run_times": ["melt and quench of 2 cells with the learned potential PET-MAD, 64 runs (170 atoms): 2,615 to 6,395 s each on 4 vCPUs (AMD EPYC, Intel Xeon).", "r²SCAN relaxation, 128 runs (170 atoms): 99 to 728 s each on 16 vCPUs (AMD EPYC, Intel Xeon).", "HSE06 single point, 4 runs (170 atoms): 606 to 1,028 s each on 16 vCPUs (AMD EPYC, Intel Xeon)."]}